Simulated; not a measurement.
{"formula": "BaCuNpSe3", "space_group": "P2_1/m", "property": "Mössbauer parameters", "of": {"nucleus": "237Np"}, "method": {"name": "r²SCAN+rVV10", "program": "dft", "known_error": "In our tests its isomer shifts missed 6 measured ones by 6 mm/s on average, of a range of 92."}, "notes": ["The parameters are for atoms at rest. They are calculated with harder PAW data than usual. Velocities are for the γ ray of 59.54 keV. The coupling is eQVzz, for the ground level's tabulated quadrupole moment Q of +3886 mb (Stone, IAEA, INDC(NDS)-0833, 2021).", "The isomer shift is against NpAl₂, from the density at the nucleus by a straight line that is fitted to the measured shifts of 6 sites. So few sites, of which only one is in a metal, make the known error itself unsure. The one of Np(VI) was missed by 16 mm/s when it was left out of the fit. We haven't compared this nucleus's calculated couplings with measured ones.", "Spin–orbit coupling is left out, which can move the gradients at and beside Np. In our tests it moved some heavy elements' by next to nothing, and Bi's in Bi₂Se₃ by over half.", "The gradients are those of the magnetic state, whose order, uneven filling of the orbitals or slight distortion can give a site a gradient or an asymmetry that the structure's symmetry forbids.", "The remaining notes are on the crystal's structure and ground state.", "A partly filled 5f shell has several states in r²SCAN, and a calculation can end in one that is up to 0.1 eV per atom above the lowest, with another gap and another ranking of the magnetic orders.", "The ground state's moments on neptunium are the spins alone, without the orbital moments that spin–orbit coupling brings. The real moments on neptunium, and their order, may be quite different, or they may vanish.", "r²SCAN puts the filled 5f levels of neptunium too high and the empty ones too low, so the real gap may be much wider than r²SCAN's.", "With spin–orbit coupling a gap in r²SCAN+rVV10 is usually too narrow, so it needn't be nearer the real one than the gap without.", "r²SCAN+rVV10 can choose the wrong magnetic order, or give one to a crystal that really has none."], "caution": "The crystal's structure or ground state is in some doubt; see the notes after the results.", "structure": {"cell": {"a": 4.215, "b": 10.856, "c": 7.27, "beta": 106.87}, "sites": [["Ba", "2e", 0.2534, 0.25, 0.5096], ["Cu", "2e", 0.5263, 0.25, 0.0656], ["Np", "2a", 0, 0, 0], ["Se", "2e", 0.9296, 0.25, 0.8633], ["Se", "4f", 0.3632, 0.5677, 0.7252]], "relaxed_in": "r²SCAN+rVV10", "starting_structure": "a calculated one from the Open Quantum Materials Database"}, "values": {"sites": {"Np": {"isomer_shift_mm_per_s": 24, "quadrupole_coupling_mm_per_s": null}}}, "ground_state": {"method": "r²SCAN+rVV10", "program": "dft", "energy_above_hull_meV_per_atom": 0, "magnetic_order": "ferromagnetic", "kind_of_order_is_decided_in_this_method": false}, "notes_on_the_results": {"notes": ["At Np the calculation gives a quadrupole coupling eQVzz of +12.73 mm/s, from Vzz = +6.51 at 77° to its shortest bond (to Se) and η = 0.60, with Vzz in 10²¹ V/m².", "No quadrupole coupling is given as a value, since the f shell may be partly filled, and this calculation can't be relied on for which of its orbitals are filled.", "No hyperfine field is given, since at Np it usually comes mostly from the 5f electrons' orbital moment, which needs spin–orbit coupling.", "The remaining notes are on the crystal's structure and ground state.", "The crystal's structure is within 0.1 Å of space group Cmcm.", "The magnetic order is undecided, since the lowest states are too close to rank with confidence.", "The gap depends on the order: in r²SCAN+rVV10 and on the same k-points, another state, with opposed spins and no net moment, has a gap that is 0.19 eV wider."]}, "run_times": {"this_property": ["r²SCAN+rVV10 single point with electric field gradients, with its SCF unconverged (12 atoms, 120 k-points, spin-polarised, 800 eV cutoff): 19 min on 16 vCPUs (Intel Xeon).", "r²SCAN+rVV10 single point with electric field gradients (12 atoms, 120 k-points, spin-polarised, 800 eV cutoff): 18 min on 32 vCPUs (Intel Xeon).", "Together these used 15 vCPU-hours."]}}